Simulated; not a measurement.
{"formula": "PtGeAs", "space_group": "Pbca", "property": "relaxed structure and formation energy", "method": {"name": "r²SCAN", "program": "dft", "known_error": "On compounds other than oxides and halides in our tests, it missed measured formation enthalpies by 0.06 eV per atom and volumes by 1.6% on average. Its competing phases and elements may have used any of our builds. Put on one zero, their energies agreed within 0.13 meV per atom in nine of ten, but about one magnetic run in fifty ended in another state."}, "notes": ["A learned potential took the relaxation's first steps, and DFT finished it. No distortion of lower symmetry was looked for, except any that an order of spins or orbitals brings, so the crystal may be unstable against one.", "The values with spin–orbit coupling rest on a further run, with no atom moved. All the others leave it out.", "The hull is built from a list of measured and predicted phases of these elements, in the same method. Most of those were relaxed by a learned potential and then loosely by DFT, which in a few left the potential's cell as it was.", "In our tests the cohesive energies of 22 transition metals missed by 0.4 eV per atom on average, and a compound carries its elements' errors in proportion.", "The formation energy is relative to fcc Pt, diamond Ge and black As (not its usual form)."], "caution": "Some of these results are doubtful; see the notes after them.", "values": {"formation_energy_eV_per_atom": -0.469, "energy_above_hull_meV_per_atom": 0, "cohesive_energy_eV_per_atom": 4.61, "band_gap_eV": 0.15, "gap_is_direct": true, "least_direct_gap_eV": 0.15, "density_g_per_cm3": 10.54, "volume_Å3_per_atom": 17.99, "magnetic_order": "none", "formation_energy_with_spin_orbit_eV_per_atom": -0.46, "band_gap_with_spin_orbit_eV": 0.15, "least_direct_gap_with_spin_orbit_eV": 0.15, "dimensions_of_bonding": 3, "is_polar": false, "nearest_neighbours_Å": {"Ge–As": 2.46, "Pt–Ge": 2.46}, "neighbours": {"Pt": "3 Ge (1 at 2.46, 1 at 2.49 and 1 at 2.50 Å), 3 As (1 at 2.54, 1 at 2.56 and 1 at 2.57 Å) and 1 Pt at 2.98 Å", "Ge": "3 Pt (1 at 2.46, 1 at 2.49 and 1 at 2.50 Å) and 3 As (1 at 2.46, 1 at 3.17 and 1 at 3.20 Å) [3 more As at 3.51 to 3.58 Å]", "As": "3 Ge (1 at 2.46, 1 at 3.17 and 1 at 3.20 Å) and 3 Pt (1 at 2.54, 1 at 2.56 and 1 at 2.57 Å)"}, "shortest_distances_of_other_pairs_Å": {"Ge–Ge": 3.42}, "lowest_mixture_of_other_formulas": [{"formula": "PtAs2", "space_group": "Pa-3", "share_of_atoms": 0.5, "formation_energy_eV_per_atom": -0.592, "structure_is_from": "the Materials Project"}, {"formula": "Pt2Ge3", "space_group": "Pnma", "share_of_atoms": 0.417, "formation_energy_eV_per_atom": -0.408, "structure_is_from": "the Materials Project"}, {"formula": "Ge", "share_of_atoms": 0.083}], "energy_above_that_mixture_meV_per_atom": -3}, "structure": {"cell": {"a": 6.209, "b": 6.229, "c": 11.161}, "sites": [["Pt", "8c", 0.004, 0.1143, 0.1171], ["Ge", "8c", 0.137, 0.2464, 0.4207], ["As", "8c", 0.1187, 0.0041, 0.6734]], "relaxed_in": "r²SCAN", "before_relaxation": {"source": "a guess, made by putting other elements into another crystal's structure, and relaxing or resizing it with learned potentials", "space_group": "Pbca", "cell": {"a": 6.201, "b": 6.235, "c": 11.254}, "sites": [["Pt", "8c", 0.003, 0.1161, 0.1184], ["Ge", "8c", 0.1339, 0.246, 0.4231], ["As", "8c", 0.1184, 0.0021, 0.6733]]}}, "notes_on_the_results": {"notes": ["With a gap as narrow as this crystal's, r²SCAN can put the wrong valley lowest, as it does in Ge.", "Through its 3 As, Pt shares an edge with 1 Ge, and corners with 6 Pt (Pt–As–Pt 114 to 118°) and 7 Ge. Through its 3 As, Ge shares edges with 1 Pt and 1 Ge, and corners with 7 Pt and 4 Ge (Ge–As–Ge 122 to 135°).", "Another structure of this formula, one built by analogy with a form of IrGeAs, in space group P2_1/c, lies 3 meV per atom below the crystal, which counts as a tie, and has nearly the same volume.", "The relaxed crystal is itself among the listed phases, one built by analogy with a form of PtSiSb.", "No moments survive from a start with parallel spins.", "The band gap is direct, at Γ. The conduction bands are as low at a point near k = (0, 0, 0.25), to within 0.01 eV. Here k is in the reciprocal axes of the conventional cell.", "Spin–orbit coupling changes the gap by at most a third, and on average narrows the direct gaps by under a third of the least one, so the bands are taken not to be inverted by it. Its band edges weren't searched for again with spin–orbit coupling, so its gap with that may be too wide.", "In r²SCAN, a gap as narrow as this crystal's is often half the real one, or less."]}, "run_times": {"relaxation_and_ground_state": ["The learned potential PET-MAD, first guess at the structure, which DFT may not use (24 atoms): 11 s on 4 vCPUs (Intel Xeon).", "r²SCAN single point, 4 runs (24 atoms): from 19 s (36 k-points, light settings) to 50 s (24 k-points, spin-polarised) on 4 vCPUs (Intel Xeon), summing to 2.3 min.", "r²SCAN single point, 2 runs (24 atoms): 10 s (90 k-points) and 19 s (128 k-points) on 16 vCPUs.", "r²SCAN relaxation (24 atoms, 48 k-points, 7 steps): 14 s on 16 vCPUs (AMD EPYC).", "r²SCAN single point with band energies, 2 runs (24 atoms, 75 k-points): 24 s (bands at 91 k-points) and 25 s (bands at 45 k-points) on 16 vCPUs (AMD EPYC).", "r²SCAN+SOC single point with band energies (24 atoms, 36 k-points, bands at 15 k-points): 42 s on 16 vCPUs (AMD EPYC).", "Together these used 46 vCPU-minutes."]}}